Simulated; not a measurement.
{"material": "amorphous Hf₀.₆B₀.₄O₁.₈ on 4H-SiC", "family": "amorphous insulators on GaN and silicon carbide", "design": {"channel": "4H-SiC", "host": "Hf", "guest": "B", "share": 0.4, "nitrogen": 0}, "what": "band alignment of amorphous Hf₀.₆B₀.₄O₁.₈ on 4H-SiC(0001)", "method": "The line-up is the mean of 10 stacks in r²SCAN, and the insulator's edges are the median of 6 vibrating cells in dielectric-dependent PBE0. All were quenched with the learned potential PET-MAD. The channel's edges are HSE06's, with spin–orbit coupling. The code is our DFT code, but for the channel's lattice and spin–orbit shift and the permittivity, which are VASP's. The interfaces are abrupt, with no interlayer. A stack has a gap if r²SCAN gives it over 0.3 eV at its one k-point. The others are averaged in, and the barriers are unsound if they are the majority. The optical permittivity is from r²SCAN in VASP.", "check_against_measurements": {"summary": "Barriers for holes were compared with 18 photoemission values from three groups, mostly of simple oxides on GaN. A change of insulator within one group's values was 0.63 eV off, against 1.03 eV for predicting no change, but among the metal oxides alone it was hardly better than predicting no change. Barriers for electrons failed the same check (1.6 eV off, no better than no change), and oxynitrides, the interface's own dipole and the other properties are unchecked.", "properties": {"barrier for holes": {"bar": "missed, with an error in a change of 0.63 eV, where 0.5 was allowed and predicting no change gives 1.03", "least_change_taken_as_resolved": "0.65 eV"}}, "failed": {"barrier for electrons": "an error in a change of 1.63 eV, against a bar of 0.50 and 1.60 for predicting no change"}}, "known_limit": "Against 12 measured cases on GaN and SiC, ten of this method's conduction edges were within about 0.8 eV, as often high as low. MgO's was about 3 eV too low, and that of an oxide of Al and Ti 1.5 eV too high. So a change in the barrier for electrons between insulators was no better than predicting none.", "caveats": ["By our own rule, a cell is partly crystallised if its cations' strongest Bragg peak is over half a perfect crystal's. Glassy ones have 0.15 to 0.4 of it, and some lie between.", "The hybrid's gaps of these glasses can miss those of real films by about 2 eV either way. Silica's is 9.9 eV against a measured 8.9 (Afanas'ev and Stesmans, 2000), and MgO's barriers on GaN are 2.3 eV for holes and 0.1 for electrons, against a measured 1.2 and 2.8 (Supardan and colleagues, 2019)."], "against_photoemission": "This very pair wasn't compared. In the check's HfO₂ on 4H-SiC, the insulator's conduction edge over the channel's valence edge is 0.23 eV above one group's measured value, and the barrier for holes is 0.57 eV above one group's measured value. This design may miss by another amount.", "percent_of_stacks_with_a_gap": 100.0, "channel_gap_ev": 3.137, "values": {"electron_barrier_ev": 1.333, "hole_barrier_ev": 2.541, "insulator_gap_ev": 7.011, "density_g_cm3": 6.432, "optical_permittivity": 3.334}, "standard_errors_of_sampling": {"electron_barrier_ev": 0.175, "hole_barrier_ev": 0.148, "insulator_gap_ev": 0.139, "density_g_cm3": 0.106, "optical_permittivity": 0.061}, "partly_crystallised_but_counted_with_the_rest": {"stacks": "0 of 10", "cells_of_the_glass": "0 of 6"}, "definitions": "The barrier for holes is the channel's valence edge less the insulator's, and that for electrons is the insulator's conduction edge less the channel's. By our own rule, the glass's valence edge passes over one filled level for every 20 anions, which in oxides usually puts it 0.2 to 0.7 eV under the highest, and with nitrogen can put it further. Its conduction edge passes over up to as many empty levels that are spread over fewer than ten atoms.", "run_times": ["r²SCAN and HSE06 on the channel's crystal in our DFT code (8 atoms): 8 s on 16 vCPUs (Intel Xeon).", "melt, quench and vibrations of the glass with PET-MAD, 6 runs (112 atoms): 1,293 to 2,456 s each on 4 vCPUs (AMD EPYC, Intel Xeon).", "r²SCAN relaxation of the glass in our DFT code, 6 runs (112 atoms): 254 to 1,064 s each on 16 vCPUs (AMD EPYC, Intel Xeon).", "levels of the glass in our DFT code, once with HSE06 and twice with dielectric-dependent PBE0, 6 runs (112 atoms): 406 to 943 s each on 16 vCPUs (AMD EPYC, Intel Xeon).", "melt and quench of the insulator on the channel with PET-MAD, 10 runs (278 atoms): 622 to 1,452 s each on 16 vCPUs (AMD EPYC, Intel Xeon).", "r²SCAN relaxation of the stack in our DFT code, 10 runs (374 atoms): 178 to 720 s each on 16 vCPUs (AMD EPYC, Intel Xeon)."]}